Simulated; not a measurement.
{"formula": "Mg2RhAg", "space_group": "P4/mmm", "property": "Bader charges", "method": {"name": "r²SCAN, with Bader's analysis of the density", "program": "our DFT code", "known_error": "In our tests on over 100 crystals, our DFT code's and VASP's mean charges of an element differed by 0.01 e in the median, and by about 0.3 e at most, in perchlorates, where our DFT code's match a calculation with all the electrons."}, "notes": ["A Bader charge is not an oxidation state: in a salt it's usually smaller, and in an alloy it also counts how the atoms share the space.", "Our own script averages the atoms' charges, and gives any maximum of the density on a bond between two like atoms of a non-metal or metalloid to those atoms.", "Electrons between the atoms, as in an electride, count as an atom's unless the density has a maximum there."], "values": {"mean_charges_e": {"Mg": 1.57, "Rh": -1.89, "Ag": -1.26}, "mean_basin_volumes_Å3": {"Mg": 5.6, "Rh": 28.1, "Ag": 25.1}}, "structure": {"cell": {"a": 4.466, "c": 3.225}, "sites": [["Mg", "2e", 0, 0.5, 0.5], ["Rh", "1a", 0, 0, 0], ["Ag", "1c", 0.5, 0.5, 0]], "relaxed_in": "r²SCAN", "starting_structure": "a calculated one from the Open Quantum Materials Database"}, "ground_state": {"method": "r²SCAN", "program": "our DFT code", "energy_above_hull_meV_per_atom": 19, "magnetic_order": "none"}, "notes_on_the_results": {"notes": ["The remaining notes are on the crystal's structure and ground state.", "The crystal lies 19 meV per atom above another structure of this formula, one from OQMD in space group P4/mmm too but with its atoms arranged differently."]}, "run_times": {"this_property": ["Our DFT code, r²SCAN single point with Bader charges (4 atoms, 3,328 k-points): 16 s on 4 vCPUs (AMD EPYC)."]}}